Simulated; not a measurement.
{"formula": "SrAl2O4", "space_group": "P6_3", "property": "pair of antisites", "of": {"defect": "Al and Sr on each other's sites", "charge": 0}, "method": {"name": "r²SCAN supercell, relaxed in a fixed cell", "program": "dft", "known_error": "It wasn't checked against measurement; in seven tests a larger cell changed it by up to 0.34 eV, and may change it by more where the two atoms aren't neighbours or leave their sites."}, "notes": ["Only the neutral defect was calculated, though in a crystal with a gap a charged one may cost less.", "An element's sites are numbered in the order in which the structure lists them.", "The remaining notes are on the crystal's structure and ground state.", "A real form can lie above another if it is made at high pressure or temperature. DFT can also misrank two forms, as r²SCAN puts rutile above anatase, and hcp Co above bcc.", "The gap in r²SCAN is typically 20 to 30% too narrow, by our tests."], "caution": "The crystal's structure or ground state is in some doubt; see the notes after the results.", "structure": {"cell": {"a": 8.905, "c": 8.401}, "sites": [["Sr", "2a", 0, 0, 0], ["Sr", "2b", "1/3", "2/3", 0.0163], ["Sr", "2b", "1/3", "2/3", 0.478], ["Al", "6c", 0.016, 0.3391, 0.3122], ["Al", "6c", 0.0201, 0.3364, 0.7045], ["O", "6c", 0.0935, 0.5514, 0.2397], ["O", "6c", 0.0948, 0.3677, 0.5079], ["O", "6c", 0.1113, 0.231, 0.2202], ["O", "6c", 0.2081, 0.418, 0.8214]], "relaxed_in": "r²SCAN", "starting_structure": "a calculated one from the Materials Project"}, "values": {"energy_to_exchange_two_nearby_atoms_eV": null}, "ground_state": {"method": "r²SCAN", "program": "dft", "energy_above_hull_meV_per_atom": 7, "magnetic_order": "none"}, "notes_on_the_results": {"notes": ["Its energy isn't settled. Of the 71 atoms over 5.0 Å away, it moves 8 by more than the 0.5 Å that is allowed. The largest such move is O's 0.93 Å, so the supercell may be too small for it, or the crystal unstable. In a supercell of 126 atoms that repeats every 12.2 Å, the calculation gave 3.45 eV for the exchange of Al1–Sr3 (3.19 Å). Relaxed again without the swap, the supercell stays 0.17 eV above the undistorted crystal, so the swap is set against the undistorted one, with only 0.05 eV taken off for that. A lone swap's energy in this crystal may be very different, so nothing here counts as a value. A learned potential (PET-OMat) gave DFT its first guess.", "The remaining notes are on the crystal's structure and ground state.", "The crystal lies 7 meV per atom above another structure of this formula, a measured one (COD 2002284) in space group P2_1."]}, "run_times": {"this_property": ["The learned potential PET-OMat, relaxations of a supercell with an antisite pair (126 atoms, 10 defect positions): 4.0 min on 16 vCPUs (Intel Xeon).", "r²SCAN relaxation in a fixed cell, 5 runs (126 atoms, 4 k-points): from 51 s (6 steps) to 70 s (9 steps) on 16 vCPUs (AMD EPYC), summing to 4.8 min.", "r²SCAN single point, 12 runs: from 22 s (42 atoms, 81 k-points) to 2.6 min (126 atoms, 3×3×3 k-mesh) on 16 vCPUs (AMD EPYC), summing to 15 min.", "r²SCAN single point (42 atoms, 12 k-points): 15 s on 4 vCPUs (AMD EPYC).", "Together these used 6.4 vCPU-hours.", "Its runs, timed or not, include those on the perfect crystal."]}}